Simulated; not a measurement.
{"formula": "AgBiP2O7", "space_group": "P2_1/c", "property": "refractive index and optical absorption", "method": {"name": "r²SCAN with spin–orbit coupling, by independent particles, with the shift that would give HSE06's gap without the coupling, and without excitons, local fields or phonons", "program": "dft", "known_error": "In our tests it missed 15 measured gaps of compounds of Tl, Pb or Bi by 0.4 eV on average, mostly too low, and eight refractive indices were 4% too high."}, "notes": ["Each transition is smeared by 0.1 eV, which limits how well an onset is placed.", "The remaining notes are on the crystal's structure and ground state.", "r²SCAN puts Cu's and Ag's filled d levels too high, so such a compound's gap is typically 0.8 to 1.5 eV too narrow, and can close.", "With spin–orbit coupling a gap in r²SCAN is usually too narrow, so it needn't be nearer the real one than the gap without."], "caution": "The crystal's structure or ground state is in some doubt; see the notes after the results.", "structure": {"cell": {"a": 5.294, "b": 8.83, "c": 13.609, "beta": 111.89}, "sites": [["Ag", "4e", 0.1137, 0.1035, 0.4272], ["Bi", "4e", 0.4232, 0.2247, 0.7349], ["P", "4e", 0.0943, 0.5122, 0.3226], ["P", "4e", 0.2711, 0.7435, 0.9664], ["O", "4e", 0.0061, 0.6633, 0.8985], ["O", "4e", 0.1297, 0.1575, 0.8296], ["O", "4e", 0.2099, 0.055, 0.2244], ["O", "4e", 0.2141, 0.578, 0.4409], ["O", "4e", 0.2562, 0.5803, 0.2611], ["O", "4e", 0.3269, 0.7241, 0.0831], ["O", "4e", 0.4921, 0.1983, 0.565]], "relaxed_in": "r²SCAN", "starting_structure": "a guess, made by putting other elements into another crystal's structure, and relaxing or resizing it with learned potentials"}, "values": {"refractive_index_at_long_wavelengths": 1.85, "electronic_permittivity": 3.42, "refractive_index_at_589_nm": 1.89, "refractive_index_at_589_nm_by_polarisation": {"along b": 1.88, "at 55° from c": 1.88, "at 33° from a": 1.9}, "birefringence_at_long_wavelengths": 0.022, "birefringence_at_589_nm": 0.024, "abbe_number": 33, "onset_of_direct_absorption_at_1_per_μm_eV": 4.12, "onset_above_band_gap_eV": 0.05, "onset_of_direct_absorption_at_10_per_μm_eV": 5.53, "direct_absorption_at_589_nm_per_μm": 0, "efficiency_of_an_ideal_solar_cell_0.5_μm_thick_by_direct_absorption_percent": 0.0}, "ground_state": {"method": "r²SCAN", "program": "dft", "energy_above_hull_meV_per_atom": 0, "magnetic_order": "none"}, "notes_on_the_results": {"notes": ["Every transition is moved up by 1.19 eV, which without the coupling would make the least direct gap 4.78 eV, as in HSE06. The coupling narrows r²SCAN's least direct gap by 0.71 eV, to 2.88 eV, which the shift makes 4.07 eV. It narrows r²SCAN's band gap by 0.71 eV, and the same change turns the 4.78 eV in HSE06 into 4.07 eV.", "Some polarisation reaches 1 per μm at 4.07 eV, and at 4.18 eV all of them do, a spread of 0.11 eV. The first polarisation lies at 52° from c and the last at 28° from a, 88° apart.", "Up to 11 eV, the mean ε₂, smoothed by 0.1 eV, has peaks of 0.78 at 4.7 eV, 2.4 at 6.2 eV, 2.6 at 7.5 eV and 3.2 at 9.2 eV.", "Without the coupling, by the same functional and shift, absorption would reach 1 per μm at 5.02 eV, which is 0.24 eV above its band gap of 4.78 eV; the spread between polarisations would be 0.41 eV; the index at 589 nm would be 1.85; the Abbe number would be 43.0; a film's efficiency would be 0.0%.", "The remaining notes are on the crystal's structure and ground state.", "The ground state's band edges weren't searched for again with spin–orbit coupling, so its gap with that may be too wide."]}, "run_times": {"this_property": ["r²SCAN single point (44 atoms, 20 k-points): 10 s on 16 vCPUs (AMD EPYC).", "HSE06 single point with band energies (44 atoms, 18 k-points, bands at 6 k-points): 29 s on 32 vCPUs (AMD EPYC).", "r²SCAN+SOC single point with band energies (44 atoms, 20 k-points, with a search for the band edges over many further k-points): 32 s on 16 vCPUs (AMD EPYC).", "r²SCAN+SOC single point with independent-particle optics (44 atoms, 36 k-points, 288-point k-mesh for the optics, 600 bands): 15 min on 16 vCPUs (AMD EPYC).", "r²SCAN single point with independent-particle optics, 2 runs (44 atoms, 36 k-points, 300 bands): 41 s (18-point k-mesh for the optics, k·p interpolation between the k-points) and 3.1 min (288-point k-mesh for the optics) on 16 vCPUs (AMD EPYC).", "Together these used 5.5 vCPU-hours."]}}